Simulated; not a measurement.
{"formula": "FePdPt2O6", "space_group": "Cmmm", "property": "band gap and magnetic moments under pressure", "method": {"name": "r²SCAN+U (U = 2.5 eV on Fe), from cells of slightly less and more volume with the shape and atoms relaxed, at 0 K", "program": "dft", "known_error": "In our tests of r²SCAN on nine mostly stiff crystals without moments, the gap's dE/d ln V was on average 1.0 eV from the measured one and its dE/dP 7 meV per GPa, though a soft crystal's error per GPa can be many times that, and those tests say nothing of a magnet's slopes."}, "notes": ["The slopes leave out spin–orbit coupling, which can change them.", "The remaining notes are on the crystal's structure and ground state.", "In our tests on oxides, the gap in r²SCAN with a U missed measured ones by 0.5 eV on average, and was about as often too wide as too narrow.", "r²SCAN+U can choose the wrong magnetic order, or give one to a crystal that really has none."], "values": {"gap_slope_with_pressure_meV_per_GPa": 15.0, "gap_slope_with_log_volume_eV": -3.24, "least_direct_gap_slope_with_log_volume_eV": -3.24, "log_moment_slope_with_log_volume": 0.04, "hydrostatic_bulk_modulus_GPa": 215}, "structure": {"cell": {"a": 7.1, "b": 10.017, "c": 3.155}, "sites": [["Fe", "2a", 0, 0, 0], ["Pd", "2b", 0.5, 0, 0], ["Pt", "4f", 0.25, 0.25, 0.5], ["O", "4j", 0, 0.151, 0.5], ["O", "8p", 0.2113, 0.372, 0]], "relaxed_in": "r²SCAN+U (U = 2.5 eV on Fe)", "starting_structure": "a calculated one from the Open Quantum Materials Database"}, "ground_state": {"method": "r²SCAN+U", "program": "dft", "energy_above_hull_meV_per_atom": 8, "band_gap_eV": 0.93, "band_gap_with_spin_orbit_eV": 0.93, "magnetic_order": "antiferromagnetic"}, "notes_on_the_results": {"notes": ["With 2% less and more volume (steps of 0.02 in ln V), and the shape and atoms relaxed, in the same magnetic order, the pressure changes by +4.49 and −4.11 GPa, which is a bulk modulus of 215 GPa. Each 1% of volume changes a by 0.35%, b by 0.29% and c by 0.36%.", "The r²SCAN+U gap changes by +66 meV when squeezed and by −64 meV when stretched, so dE/d ln V is −3.24 eV and dE/dP is 15.0 meV per GPa.", "The gap stays direct, so the least direct gap has nearly the same slope.", "The integral of the spin density's size, which is 0.40 μB per atom, changes by −0.08% when squeezed and by +0.08% when stretched, so d ln m/d ln V is 0.04."]}, "run_times": {"this_property": ["r²SCAN+U relaxation in a fixed cell, 6 runs (20 atoms, 192 k-points, spin-polarised): from 20 s (2 steps) to 43 s (4 steps) on 16 vCPUs (AMD EPYC), summing to 3.2 min.", "r²SCAN+U single point with band energies, 3 runs (20 atoms, 192 k-points, spin-polarised): from 26 s (bands at 48 k-points) to 30 s (bands at 37 k-points) on 16 vCPUs (AMD EPYC), summing to 83 s.", "Together these used 73 vCPU-minutes."]}}